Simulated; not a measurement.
{"property": "capture of carriers at a defect's level", "host": "diamond", "formula": "C", "space_group": "Fd-3m", "defect": "Be on a site of C next to O on a site of C", "symbol": "Be_C–O_C", "level": "(-1/-2)", "series": ["Capture at the levels of Be_C–O_C in diamond", "Capture at the (-1/-2) level of Be_C in diamond, alone and with a neighbouring defect", "Capture at the (-1/-2) level of O_C in diamond, alone and with a neighbouring defect"], "method": "Every value is calculated by DFT, and not measured, in our plane-wave PAW DFT code. Each is under its method's name: the screened hybrid HSE06; DD-r²SCAN, which is r²SCAN with a share of 1/ε∞ = 0.173 of unscreened exact exchange; the middle-range hybrid HISS; or plain r²SCAN, whose gap is too narrow. The cell has 216 sites, on r²SCAN's lattice, with a shifted 2×2×2 k-mesh and smooth cutoffs centred on 510 eV (HSE06 and HISS) and 540 eV (DD-r²SCAN and r²SCAN). Each charge's start came from a search of many sites, shapes and spins in r²SCAN and HSE06, on an earlier build. HSE06 relaxed those starts. To find two states that a downhill path joins, one charge's structure is then given the other charge and relaxed. Each method relaxed both states at those spins, and followed each along the line through the minima, with closed shells kept unpolarised. Lower electronic states were searched for at both minima's structures, and not at the other points. The points take a looser SCF tolerance than the default, which moved a test's energy by under 0.2 meV. Where the carrier leaves its orbital on the defect, the difference of the two curves is extended as a straight line. Levels have Kumagai and Oba's correction (Phys. Rev. B 89, 195205), and count from that method's own band edges. Cross-sections follow Alkauskas, Yan and Van de Walle (Phys. Rev. B 90, 075202), on each method's anharmonic curves. All take HSE06's electron–phonon coupling with the bands within 26 meV of the edge, uncorrected for the cell's charge, and a point charge's Sommerfeld factor at HSE06's harmonic mean mass. That analysis is by our own code. There is no spin–orbit coupling, dispersion term, vibrational entropy or narrowing of the gap by vibrations.", "lab_check": {"result": "This kind missed most of the marks that were set before it was compared with measurements. Only its levels passed. The figures are HSE06's, mostly for Si, Ge and GaN, and no gate oxide or silicon nitride was checked.", "levels": "Passed in HSE06 and DD-r²SCAN, and missed in the other two. 55 of 57 were found, and missed by 0.13 eV on average (10% of the gap), and by up to 0.67. DD-r²SCAN's missed by 0.13, HISS's by 0.18 and r²SCAN's by 0.28. Differences within a host missed by 0.14 eV, which is 90% of their mean size, though those over 0.2 eV had the right sign in 93% of pairs. The only three in oxides (Ga₂O₃ and ZnO) were all about 0.4 eV too shallow (34 to 71% of their depth). HSE06's gaps of GaN and AlN are 8% too narrow, and the other hybrids' 5 to 16% too wide. Oxides' gaps may be further off.", "relaxation_energies": "Missed. 20 were too large by 0.17 eV on average (53% of the measured mean), as an offset and not a factor, and the other hybrids' were larger still. In GaN about 0.07 eV of that comes from how the measured ones are defined. Changes within a host were good to 28%, and those over 0.1 eV had the right sign in 96% of pairs. Ten phonon energies were 37% too low, largely as they leave out the ions beyond the cell.", "light": "Missed. All 16 energies were too low, by 0.45 eV on average (17%; DD-r²SCAN's missed by 12% and HISS's by 11%) and by up to 1.3 in ZnO, though changes over 0.2 eV within a host all had the right sign. Ten widths in GaN were within 11% on average, but their order was unreliable.", "cross_sections": "Missed badly. 30 of 44 got a value. The 16 that release under three times their relaxation energy were off by a median factor of 10, and by up to 10⁵. The other 14 were off by a median factor of about 6,000, and by up to 10¹⁰ or more, nearly all too low, as were all 7 at attractive centres.", "barriers": "Missed. The cross-sections' own had a value for only 11, which missed by 0.02 eV on average, or as much as their size. Of the 16 classical barriers on the curves, 8 were under 0.1 eV, and the rest were 0.12 to 2.3 eV. So a high barrier or a small cross-section here doesn't show that the real capture is slow."}, "known_error": "A random sample, of 69 levels of 25 defects, was repeated in HSE06 in a cell about twice as large, at one k-point. In gaps over 2 eV the levels moved by 0.3% of the gap on average, the relaxation energies by 1.5% of their mean and the barriers by 5% of theirs. In narrower gaps those were 1.3%, 7% and 27%, the last mostly in a few cases. Cross-sections typically moved under twofold, but at worst by over 10⁵ (in Ge). By the later, fuller set of those repeats, about one in nine distances between the minima, and one in seven Huang–Rhys factors, moved by 10% or more. Searching 26 crossings in all coordinates changed their barriers by about 20% of their mean, and lowered 5 by over 0.1 eV. In a small cell, VASP's HSE06 repeated 172 sums of the two relaxation energies to 0.3% of their mean in the wider gaps, and to 0.5% in the narrower. In one more it ended in another electronic state, and was 55% higher. A barrier that rests on an extended curve is rough. Searching 61 defects again, with three times the random moves, found a lower state at 7 of their 183 stable charges (4%).", "definitions": "Q is the mass-weighted distance along the straight line from the higher charge's minimum (x = 0) to the lower's (x = 1). A charge's relaxation energy is its energy at the other's structure above its own minimum. Its phonon energy is from the cell's curvature along Q about that minimum, and its Huang–Rhys factor counts the phonons in its relaxation. A barrier on the curves is the least classical energy at which the two states meet, with the carrier at its band's edge. Tunnelling or a crossing off the line can make a real activation energy far lower, and a repulsive centre's field adds to it. Marcus's is (released − λ)²/4λ, for the mean relaxation energy λ, where the two are within twofold. A capture is inverted if it releases more than the final charge's relaxation energy. Light's energies are vertical ones, between the level and that band's edge. They're given where they lie in the gap and both charges keep the carrier on the defect, and don't show that it glows. A width is at half height, for a Gaussian. It takes one vibration along the line for all those in the cell, and so is narrower than they would give wherever soft and stiff ones both take part. A cross-section is for direct capture by many phonons alone, into one final structure, and is the coefficient over √(3kT/m), with the density-of-states mass. It leaves out capture through excited or hydrogen-like states, other vibrations, Auger capture and light, so a real one can be far larger. The carrier is taken to be in its band, though many oxides trap holes by themselves. A host's atom between the sites, with an empty site beside it, has sometimes just swung aside by about 1 Å, with its bonds whole. A small v is a vacancy.", "notes_with_values_in_HSE06_unless_they_name_another_method": ["Some of these results are doubtful; see the notes after them."], "band_gap_eV": {"HSE06": 5.3, "DD-r²SCAN": 5.59, "HISS": 6.02, "r²SCAN": 4.36}, "level_above_valence_band_eV": {"HSE06": 4.56, "DD-r²SCAN": 4.78, "HISS": 5.09, "r²SCAN": 4.04}, "distance_between_the_minima_u½Å": {"HSE06": 0.62, "DD-r²SCAN": 0.63, "HISS": 0.65, "r²SCAN": 0.57}, "longest_move_of_an_atom_Å": {"HSE06": 0.14, "DD-r²SCAN": 0.14, "HISS": 0.15, "r²SCAN": 0.13}, "states": [{"charge": -1, "net_spin_μB": 1, "structure_in_HSE06": "One O lies on a 4-fold site of C, with 2 C at 1.44 Å and 1 Be at 1.62 Å. One Be lies on a 4-fold site of C, with 1 O at 1.62 Å and 3 C at 1.64 to 1.65 Å. Those two atoms are 1.62 Å apart.", "relaxation_energy_eV": {"HSE06": 0.25, "DD-r²SCAN": 0.27, "HISS": 0.29, "r²SCAN": 0.22}, "phonon_energy_meV": {"HSE06": 75, "DD-r²SCAN": 76, "HISS": 77, "r²SCAN": 76}, "Huang_Rhys_factor": {"HSE06": 3.4, "DD-r²SCAN": 3.5, "HISS": 3.8, "r²SCAN": 2.9}}, {"charge": -2, "net_spin_μB": 0, "structure_in_HSE06": "One O lies 0.41 Å from a 4-fold site of C, with 2 C at 1.41 Å and 1 Be at 1.59 Å. One Be lies on a 4-fold site of C, with 1 O at 1.59 Å and 3 C at 1.65 to 1.66 Å. Those two atoms are 1.59 Å apart.", "relaxation_energy_eV": {"HSE06": 0.22, "DD-r²SCAN": 0.23, "HISS": 0.26, "r²SCAN": 0.18}, "phonon_energy_meV": {"HSE06": 69, "DD-r²SCAN": 71, "HISS": 72, "r²SCAN": 69}, "Huang_Rhys_factor": {"HSE06": 3.1, "DD-r²SCAN": 3.2, "HISS": 3.7, "r²SCAN": 2.6}}], "electron_capture": {"reaction": "Be_C–O_C(-1) + e⁻ → Be_C–O_C(-2)", "centre": "repulsive", "energy_released_eV": {"HSE06": 0.74, "DD-r²SCAN": 0.81, "HISS": 0.93, "r²SCAN": 0.32}, "barrier_rests_on_an_extended_curve_in": "HISS", "barrier_on_the_curves_eV": {"HSE06": "not found, as the level stops moving", "DD-r²SCAN": "not found, as the level stops moving", "HISS": "0.7 to over 2.5, by where the extension begins", "r²SCAN": 0.04}, "Marcus's_barrier_eV": {"HSE06": 0.27, "DD-r²SCAN": 0.32, "HISS": 0.38, "r²SCAN": 0.02}, "emitted_light_eV": {"HSE06": 0.52, "DD-r²SCAN": 0.58, "HISS": 0.67, "r²SCAN": 0.14}, "its_width_at_0_K_eV": {"HSE06": 0.27, "DD-r²SCAN": 0.28, "HISS": 0.31}, "absorbed_light_that_frees_the_carrier_eV": {"HSE06": 0.99, "DD-r²SCAN": 1.07, "HISS": 1.22, "r²SCAN": 0.54}, "direct_multiphonon_cross_section_at_300_K_cm²": {"r²SCAN": 1.3e-18}, "in_HSE06": {"coupling_eV_per_u½Å": 0.057, "coupling_taken_at": "Be_C–O_C(-2)", "Sommerfeld_factor_at_300_K": 0.00065}}, "hole_capture": {"reaction": "Be_C–O_C(-2) + h⁺ → Be_C–O_C(-1)", "centre": "attractive", "energy_released_eV": {"HSE06": 4.56, "DD-r²SCAN": 4.78, "HISS": 5.09, "r²SCAN": 4.04}, "barrier_on_the_curves_eV": {"HSE06": "over 2.5", "DD-r²SCAN": "over 2.5", "HISS": "over 2.5", "r²SCAN": "over 2.5"}, "Marcus's_barrier_eV": {"HSE06": "over 2.5", "DD-r²SCAN": "over 2.5", "HISS": "over 2.5", "r²SCAN": "over 2.5"}, "emitted_light_eV": {"HSE06": 4.3, "DD-r²SCAN": 4.51, "HISS": 4.8, "r²SCAN": 3.82}, "its_width_at_0_K_eV": {"HSE06": 0.33, "DD-r²SCAN": 0.34, "HISS": 0.35, "r²SCAN": 0.31}, "absorbed_light_that_frees_the_carrier_eV": {"HSE06": 4.78, "DD-r²SCAN": 5.01, "HISS": 5.35, "r²SCAN": 4.22}, "doubts_on_the_cross_section": "In HSE06 the capture releases over three times its relaxation energy, where one vibration gives far too little, and other routes usually take over. An attractive centre often captures much faster through its hydrogen-like states.", "direct_multiphonon_cross_section_at_300_K_cm²": {"HSE06": "under 1e-24", "DD-r²SCAN": "under 1e-24", "HISS": "under 1e-24", "r²SCAN": "under 1e-24"}, "in_HSE06": {"coupling_eV_per_u½Å": 0.048, "coupling_taken_at": "Be_C–O_C(-1)", "Sommerfeld_factor_at_300_K": 32.0}}, "agreement_between_methods": {"the_level_lies": {"in the gap's upper half": "HSE06, DD-r²SCAN, HISS and r²SCAN"}, "the_electron's_capture_is": {"inverted": "HSE06, DD-r²SCAN, HISS and r²SCAN"}, "the_hole's_capture_is": {"inverted": "HSE06, DD-r²SCAN, HISS and r²SCAN"}, "range_of_λ_among_the_hybrids_as_percent_of_its_mean": 17}, "atoms_in_HSE06": {"orbital_that_takes_the_carrier": "By Löwdin's projections at x = 0.5 and one k-point, which can make like atoms differ, it has 63% on C6 (mostly p) and 7% on O1 (mostly p), and 6% on the half of the atoms that is furthest from the defect.", "bonds_and_near_distances_that_change_most_Å_from_-1_to_-2": ["O1–Be1 1.621 → 1.590", "C1–O1 1.445 → 1.415", "C2–O1 1.445 → 1.415", "C6–C7 1.487 → 1.469", "C6–C8 1.479 → 1.462", "C6–C9 1.479 → 1.462"], "columns": "atom | place at x = 0, in Å from the defect's middle | move to x = 1, in Å | moments at x = 0 and 1, in μB", "nearest_atoms": ["O1 | -0.41 0.57 -0.41 | 0.08 0.08 0.08 | 0.10 0.00", "Be1 | 0.41 -0.57 0.41 | -0.01 0.01 -0.01 | 0.01 0.00", "C1 | -1.35 1.27 0.43 | 0.01 0.01 0.00 | 0.01 0.00", "C2 | 0.43 1.27 -1.35 | 0.00 0.01 0.01 | 0.01 0.00", "C3 | 1.36 0.37 1.36 | 0.00 0.00 0.00 | 0.00 0.00", "C4 | 1.34 -1.52 -0.56 | 0.00 0.00 0.00 | 0.00 0.00", "C5 | -0.56 -1.52 1.34 | 0.00 0.00 0.00 | 0.00 0.00", "C6 | -1.53 -0.77 -1.53 | 0.02 0.01 0.02 | 0.53 0.00", "C7 | -2.28 0.27 -2.28 | 0.01 -0.03 0.01 | 0.03 0.00", "C8 | -0.50 -1.52 -2.28 | -0.02 0.00 0.00 | 0.03 0.00", "C9 | -2.28 -1.52 -0.50 | 0.00 0.00 -0.02 | 0.03 0.00"]}, "curves_in_HSE06": {"columns": "x | Q in u½Å | the cell's energy in eV above its own minimum, of Be_C–O_C(-1) | of Be_C–O_C(-2). Brackets mark a point that the curve leaves out, as one charge's electrons are changing their state there or before it, and a dash one that wasn't obtained.", "points": ["-3.27 | -2.03 | 2.519 | (2.973)", "-2.32 | -1.44 | 1.374 | 2.008", "-1.51 | -0.94 | 0.596 | 1.245", "-0.74 | -0.46 | 0.142 | 0.634", "0.00 | 0.00 | 0.000 | 0.218", "0.25 | 0.16 | 0.016 | 0.124", "0.50 | 0.31 | 0.065 | 0.055", "0.75 | 0.47 | 0.144 | 0.014", "1.00 | 0.62 | 0.254 | 0.000", "1.79 | 1.12 | 0.796 | 0.141", "2.64 | 1.64 | 1.670 | 0.600", "3.50 | 2.18 | 2.857 | 1.405", "4.39 | 2.73 | 4.385 | 2.617"]}, "host_crystal": {"primitive_cell_Å": ["0.0000 1.7799 -1.7799", "-1.7799 -1.7799 0.0000", "0.0000 1.7799 1.7799"], "supercell_matrix": [[-3, 0, 3], [-3, 0, -3], [-3, -6, -3]], "nearest_image_Å": 10.7, "means_over_directions_in_r²SCAN": {"optical_permittivity": 5.78, "static_permittivity": 5.78}, "masses_of_one_band_and_valley_in_HSE06": {"electron": {"density_of_states": 0.48, "harmonic_mean": 0.37}, "hole": {"density_of_states": 0.61, "harmonic_mean": 0.33}}}, "notes_on_the_results": {"notes_with_values_in_HSE06_unless_they_name_another_method": ["In HSE06 and DD-r²SCAN the level stops moving along the line before it reaches the conduction band. An excited state, which an extended curve may follow, or other motions could still take it there, so this doesn't show that electrons are captured slowly.", "In HISS the range of the electron's barrier includes an extension from a point at which two orbitals seem to mix, which tends to be too high."]}, "run_times": ["HSE06 relaxation and search for lower electronic states in our DFT code, 3 runs (216 atoms): 28 to 35 s each on one H100.", "HSE06 in our DFT code: both charges' relaxations, the points of both curves, and the searches for lower electronic states (216 atoms): 247 s on one H100.", "HSE06 relaxation of the perfect supercell, and band edges in the primitive cell, in our DFT code (216 atoms): 13 s on one H100.", "HSE06 electron–phonon couplings with the band edges in our DFT code (216 atoms): 159 s on one H100.", "DD-r²SCAN in our DFT code: both charges' relaxations, the points of both curves, and the searches for lower electronic states (216 atoms): 285 s on one H100.", "DD-r²SCAN relaxation of the perfect supercell, and band edges in the primitive cell, in our DFT code (216 atoms): 15 s on one H100.", "HISS in our DFT code: both charges' relaxations, the points of both curves, and the searches for lower electronic states (216 atoms): 280 s on one H100.", "HISS relaxation of the perfect supercell, and band edges in the primitive cell, in our DFT code (216 atoms): 24 s on one H100.", "r²SCAN in our DFT code: both charges' relaxations, the points of both curves, and the searches for lower electronic states (216 atoms): 1,372 s on 32 vCPUs (AMD EPYC 9755).", "r²SCAN relaxation of the perfect supercell, and band edges in the primitive cell, in our DFT code (216 atoms): 38 s on 32 vCPUs (Intel Xeon)."]}